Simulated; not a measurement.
{"formula": "LaScO3", "space_group": "Pnma", "property": "the gap, split-off energies, and Rashba and valley splittings of an insulator", "method": {"name": "a study of the band edges with spin–orbit coupling, starting from the crystal as relaxed in r²SCAN", "program": "dft", "settings": {"functional": "r2SCAN"}, "run_in": "r²SCAN with spin–orbit coupling", "as_run": ["The DFT code calculated the crystal again in r²SCAN with spin–orbit coupling, self-consistently and with no atom moved."], "in_general": "The DFT code finds the band edges self-consistently with spin–orbit coupling, on the ground state's structure. A Rashba or other linear coefficient is half the slope at which the spins' branches part, from where time reversal joins them. In r²SCAN, split-off energies lie typically 5% under the measurements in Carrier and Wei (arXiv:cond-mat/0403409). One giant Rashba splitting matches Sakano's photoemission (arXiv:1205.3005). The gaps are too narrow. The DFT code gives the levels and spins. Our own scripts take their differences and slopes, and take the crystal field out of a split-off energy by Hopfield's model."}, "notes": ["The DFT code calculated the crystal again in r²SCAN with spin–orbit coupling, self-consistently and with no atom moved.", "The crystal has an inversion, which with time reversal keeps every level twofold, so no band's spins are split."], "values": {"band_gap_with_spin–orbit_coupling_in_r²SCAN_in_eV": 4.49, "split-off_energy_of_the_valence_edge_in_r²SCAN_in_eV": null, "spin_splitting_at_the_valence_edge_in_r²SCAN_in_meV": 0, "linear_coefficient_of_the_valence_edge's_spin_splitting_in_r²SCAN_in_eV_Å": 0, "share_of_Rashba's_pattern_in_the_valence_edge's_spins_in_r²SCAN_in_%": 0, "share_of_the_valence_edge's_spins_on_one_axis_in_r²SCAN_in_%": null, "overall_share_of_the_valence_edge's_spins_on_one_axis_in_r²SCAN_in_%": null, "split-off_energy_of_the_conduction_edge_in_r²SCAN_in_eV": null, "spin_splitting_at_the_conduction_edge_in_r²SCAN_in_meV": 0, "linear_coefficient_of_the_conduction_edge's_spin_splitting_in_r²SCAN_in_eV_Å": 0, "share_of_Rashba's_pattern_in_the_conduction_edge's_spins_in_r²SCAN_in_%": 0, "share_of_the_conduction_edge's_spins_on_one_axis_in_r²SCAN_in_%": null, "overall_share_of_the_conduction_edge's_spins_on_one_axis_in_r²SCAN_in_%": null, "valley_splitting_of_the_valence_edge_in_r²SCAN_in_meV": 0}, "structure": {"cell": {"a": 5.796, "b": 8.097, "c": 5.678}, "sites": [["La", "4c", 0.0438, 0.25, 0.4891], ["Sc", "4a", 0, 0, 0], ["O", "4c", 0.4679, 0.25, 0.598], ["O", "8d", 0.2042, 0.5522, 0.7043]], "relaxed_in": "r²SCAN", "starting_structure": "a measured one from the Crystallography Open Database"}, "notes_on_the_results": {"notes": ["Band gap with the coupling: 4.49 eV, direct, at Γ, against 4.50 eV without it.", "Without the coupling, neither edge is a threefold level that lies clear of the other bands, so no split-off energy is given."]}, "run_times": {"this_calculation": ["r²SCAN+SOC single point with band energies (20 atoms, 36 k-points, with a search for the band edges over many further k-points): 27 s on 16 vCPUs (AMD EPYC)."]}}